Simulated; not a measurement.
{"series": "added S (3/2 for each (1×1) cell), on bare fcc (110) faces of the class: metal", "what_changes": "the material, and with it the slab's cell and thickness", "about": "These values are gathered from the members' own records, and the series may have further members that aren't given here. A pair of members is compared in the methods that have both. The methods disagree on it if two put it in opposite orders, each by more than any stated margin, and it's otherwise too close to tell if one is within that margin. Signs are counted likewise. A percentage is null where the mean size is within the margin. Agreement between methods doesn't show that they're right.", "quantities": [{"quantity": "the mean energy of 1/2 S₂(g) → S(surface), in eV", "methods_and_checks": ["r²SCAN+rVV10, on the lowest structures that a search on learned potentials and DFT's relaxations found. A mean or a change counts from the starting surface. RPBE and rev-vdW-DF2 are single points on the r²SCAN+rVV10 structures and lattice, and of those only rev-vdW-DF2 has dispersion. The cell keeps the untreated lattice, so a modified layer can be strained. Energies have no zero-point, thermal or spin–orbit terms, and none is a barrier. Against measurements, r²SCAN+rVV10 overbound atoms on metals by a mean 12% of their bonds (28% for halogens), where RPBE erred by 5%, and its shifts of levels were off by 38%. Both missed our marks."], "members": [{"member": "bare Al(110), at 13.3 per nm²", "note": "Back bonds broken in the cell: 42. Added atoms that lie beneath a neighbour: 6. Atoms other than H, N, O, S and halogens that lie over 1.2 Å from the starting places that they best match: 8 Al (up to 3.9 Å; 6 lifted by over 1.5 Å, and at most 3.5). With so many moved, another matching of the atoms could give far fewer broken and new bonds. New bonds among the surface's own atoms: 4 Al–Al.", "r²SCAN+rVV10": -2.69, "RPBE": -2.19, "rev-vdW-DF2": -2.6}, {"member": "bare Cu(110), at 16.7 per nm²", "note": "Back bonds broken in the cell: 54. Added atoms that lie beneath a neighbour: 6. Atoms other than H, N, O, S and halogens that lie over 1.2 Å from the starting places that they best match: 10 Cu (up to 3.9 Å; 10 lifted by over 1.5 Å, and at most 3.7). With so many moved, another matching of the atoms could give far fewer broken and new bonds. New bonds among the surface's own atoms: 4 Cu–Cu.", "r²SCAN+rVV10": -1.74, "RPBE": -1.1, "rev-vdW-DF2": -1.57}], "agreement": {"margin": 0.03, "all methods": {"on_each_member's_sign": {"agree": 2, "disagree": 0}, "on_each_pair's_order": {"agree": 1, "disagree": 0}}, "RPBE against r²SCAN+rVV10": {"on_each_member's_sign": {"agree": 2, "disagree": 0}, "on_each_pair's_order": {"agree": 1, "disagree": 0}, "mean_difference": 0.57, "mean_absolute_difference_as_percent_of_the_mean_size": 25.7, "mean_absolute_difference_in_changes_between_members_as_percent_of_their_mean_size": 14.7}, "rev-vdW-DF2 against r²SCAN+rVV10": {"on_each_member's_sign": {"agree": 2, "disagree": 0}, "on_each_pair's_order": {"agree": 1, "disagree": 0}, "mean_difference": 0.13, "mean_absolute_difference_as_percent_of_the_mean_size": 5.9, "mean_absolute_difference_in_changes_between_members_as_percent_of_their_mean_size": 8.4}}}, {"quantity": "the change of the work function, in eV", "methods_and_checks": ["r²SCAN+rVV10, on the lowest structures that a search on learned potentials and DFT's relaxations found. A mean or a change counts from the starting surface. RPBE and rev-vdW-DF2 are single points on the r²SCAN+rVV10 structures and lattice, and of those only rev-vdW-DF2 has dispersion. The cell keeps the untreated lattice, so a modified layer can be strained. Energies have no zero-point, thermal or spin–orbit terms, and none is a barrier. Against measurements, r²SCAN+rVV10 overbound atoms on metals by a mean 12% of their bonds (28% for halogens), where RPBE erred by 5%, and its shifts of levels were off by 38%. Both missed our marks. A rebuilt layer's shift of levels depends on the structure that its search ended in, which all the methods share. In 76 such layers a second search moved it by a mean 22% (0.24 eV) in r²SCAN+rVV10, and by up to 2 eV, with a change of sign. It moved 78 plain overlayers' shifts by a mean 4%, and seven of those by 0.05 to 0.5 eV."], "members": [{"member": "bare Al(110), at 13.3 per nm²", "r²SCAN+rVV10": 0.45, "RPBE": 0.47, "rev-vdW-DF2": 0.49}, {"member": "bare Cu(110), at 16.7 per nm²", "r²SCAN+rVV10": 0.83, "RPBE": 0.78, "rev-vdW-DF2": 0.71}], "agreement": {"margin": 0.03, "all methods": {"on_each_member's_sign": {"agree": 2, "disagree": 0}, "on_each_pair's_order": {"agree": 1, "disagree": 0}}, "RPBE against r²SCAN+rVV10": {"on_each_member's_sign": {"agree": 2, "disagree": 0}, "on_each_pair's_order": {"agree": 1, "disagree": 0}, "mean_difference": -0.015, "mean_absolute_difference_as_percent_of_the_mean_size": 5.5, "mean_absolute_difference_in_changes_between_members_as_percent_of_their_mean_size": 18.4}, "rev-vdW-DF2 against r²SCAN+rVV10": {"on_each_member's_sign": {"agree": 2, "disagree": 0}, "on_each_pair's_order": {"agree": 1, "disagree": 0}, "mean_difference": -0.04, "mean_absolute_difference_as_percent_of_the_mean_size": 12.5, "mean_absolute_difference_in_changes_between_members_as_percent_of_their_mean_size": 42.1}}}]}